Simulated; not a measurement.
{"formula": "Nb14RuPd", "space_group": "Cmmm", "property": "Mössbauer parameters", "of": {"nucleus": "99Ru"}, "method": {"name": "r²SCAN", "program": "dft", "known_error": "In our tests its isomer shifts missed 11 measured ones by 0.06 mm/s on average, of a range of 1.9."}, "notes": ["The parameters are for atoms at rest. Velocities are for the γ ray of 89.4 keV. The coupling is eQVzz, for the excited level's tabulated quadrupole moment Q of +231 mb (Stone, IAEA, INDC(NDS)-0833, 2021).", "The isomer shift is against Ru metal, from the density at the nucleus by a straight line that is fitted to the measured shifts of 11 sites. Four of those are complex ions, which we calculated in salts of our own choice. We haven't compared this nucleus's calculated couplings with measured ones."], "values": {"sites": {"Ru": {"isomer_shift_mm_per_s": 0.09, "quadrupole_coupling_mm_per_s": 0.89, "Vzz_1e21_V_per_m2": 11.6, "asymmetry": 0.36, "Vzz_axis": "along a"}}}, "structure": {"cell": {"a": 6.566, "b": 9.325, "c": 9.126}, "sites": [["Nb", "2a", 0, 0, 0], ["Nb", "2b", 0.5, 0, 0], ["Nb", "4e", 0.25, 0.25, 0], ["Nb", "4f", 0.25, 0.25, 0.5], ["Nb", "8n", 0, 0.2483, 0.2549], ["Nb", "8o", 0.2571, 0, 0.2563], ["Ru", "2c", 0.5, 0, 0.5], ["Pd", "2d", 0, 0, 0.5]], "relaxed_in": "r²SCAN", "starting_structure": "a calculated one from the Alexandria database"}, "ground_state": {"method": "r²SCAN", "program": "dft", "energy_above_hull_meV_per_atom": 24, "magnetic_order": "none"}, "notes_on_the_results": {"notes": ["By Löwdin's projections, Ru's d orbitals hold 7.28 electrons, and dxy + dx²−y² − (dxz + dyz)/2 − dz² is +0.01, with z along the axis of Vzz. These counts move charge from anions to cations, so they compare only between sites with like neighbours, and to about 0.03 electron. A positive imbalance makes Vzz more positive, but uneven p orbitals, which aren't counted, often outweigh it."]}, "run_times": {"this_property": ["r²SCAN single point with electric field gradients, 2 runs (16 atoms): 13 s (360 k-points) and 23 s (847 k-points) on 16 vCPUs (AMD EPYC).", "r²SCAN single point (16 atoms, 800 k-points): 37 s on 16 vCPUs (AMD EPYC).", "Together these used 19 vCPU-minutes."]}}